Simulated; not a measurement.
{"formula": "MnS2", "space_group": "Pa-3", "property": "the elastic constants, and the bulk, shear and Young's moduli, in a hybrid", "method": {"name": "small strains in a hybrid, starting from the crystal as relaxed in r²SCANh", "program": "dft", "run_in": "r²SCANh", "as_run": ["The DFT code strained the relaxed crystal in r²SCANh. Its stresses aren't corrected for its coarse k-mesh, since r²SCAN may not hold this insulator's state."], "in_general": "The crystal is strained slightly along each independent direction, in the hybrid that relaxed it and its own magnetic order. Each cell's atoms are relaxed on a coarse k-mesh, and r²SCAN's change of stress on a fine one corrects for that, except in a magnetic or correlated insulator, or where a strain nearly closes r²SCAN's gap. The moduli are Hill's means at 0 K. The DFT code relaxes the crystal and each strained cell's atoms, and gives the stresses. Our own scripts combine them and fit the constants."}, "notes": ["The DFT code strained the relaxed crystal in r²SCANh. Its stresses aren't corrected for its coarse k-mesh, since r²SCAN may not hold this insulator's state."], "values": {"bulk_modulus_in_GPa": 68, "shear_modulus_in_GPa": 39, "Young's_modulus_in_GPa": 98}, "structure": {"cell": {"a": 6.088}, "sites": [["Mn", "4a", 0, 0, 0], ["S", "8c", 0.4013, 0.4013, 0.4013]], "relaxed_in": "r²SCANh", "starting_structure": "a measured one from the Crystallography Open Database"}, "notes_on_the_results": {"notes": ["Elastic constants in GPa (atoms relaxed under strains of about 1%, averaged over magnetic domains): C₁₁ = 123, C₁₂ = 41.0, C₄₄ = 37.4.", "A polycrystal, by Hill's mean: bulk modulus 68.4 GPa, shear modulus 38.8 GPa, Young's modulus 98.0 GPa, Poisson's ratio 0.26."]}, "run_times": {"this_calculation": ["r²SCANh relaxation in a fixed cell for the elastic constants, 7 runs (24 atoms, 18 k-points, spin-polarised): from 13 min (6 steps) to 37 min (4 steps) on 16 vCPUs, summing to 2.9 h."]}}